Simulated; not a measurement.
{"formula": "Y3Au3Bi4", "space_group": "I-43d", "property": "electric field gradients and quadrupole couplings", "method": {"name": "r²SCAN+rVV10", "program": "dft", "known_error": "These runs use's own PAW data, which differ from the ground state's."}, "notes": ["Spin–orbit coupling is left out, which can move the gradients at and beside Au and Bi. In our tests it moved some heavy elements' by next to nothing, and Bi's in Bi₂Se₃ by over half.", "The remaining notes are on the crystal's structure and ground state.", "Without spin–orbit coupling, the gap in r²SCAN+rVV10 of a compound of Pb, Bi or Po can be far wider than the real one, as it is in PbTe and Bi₂Te₃.", "With spin–orbit coupling a gap in r²SCAN+rVV10 is usually too narrow, so it needn't be nearer the real one than the gap without."], "caution": "The crystal's structure or ground state is in some doubt; see the notes after the results.", "structure": {"cell": {"a": 10.061}, "sites": [["Y", "12a", 0.375, 0, 0.25], ["Au", "12b", 0.875, 0, 0.25], ["Bi", "16c", 0.0904, 0.0904, 0.0904]], "relaxed_in": "r²SCAN+rVV10", "starting_structure": "a calculated one from the Alexandria database"}, "values": {"sites": {"Y": {"Vzz_1e21_V_per_m2": 2.26, "asymmetry": 0.0}, "Au": {"Vzz_1e21_V_per_m2": 0.85, "asymmetry": 0.0, "isotope": "197Au", "quadrupole_coupling_size_MHz": 11.3, "highest_NQR_line_MHz": 5.64}, "Bi": {"Vzz_1e21_V_per_m2": -42.2, "asymmetry": 0.0, "Vzz_axis": "along ⟨111⟩", "isotope": "209Bi", "quadrupole_coupling_size_MHz": 430, "highest_NQR_line_MHz": 71.7}}}, "ground_state": {"method": "r²SCAN+rVV10", "program": "dft", "energy_above_hull_meV_per_atom": 0, "magnetic_order": "none"}, "notes_on_the_results": {"notes": ["The gradients are for atoms at rest. Vzz is the tensor's principal value of largest size. A coupling is the size of eQVzz/h, for the isotope's tabulated quadrupole moment Q (Stone, IAEA, INDC(NDS)-0833, 2021, and for Bi arXiv:2503.19488).", "Among the atoms of Bi, Vzz lies along 4 different directions.", "By Löwdin's projections in the DFT code, Bi's p orbital along the axis of Vzz holds 1.36 electrons, and the two across it 1.19 each on average. These counts move charge from anions to cations, so they compare only between sites with like neighbours, and to about 0.03 electron. In our tests an imbalance of under 0.2 electron followed the gradient poorly.", "The gradient at Au is less sure than the known error says. Those of linear gold(I) were 11 to 38% too small, and those of square-planar gold(III) up to 1.9 mm/s off, most of all where the measured one is near zero.", "The remaining notes are on the crystal's structure and ground state.", "The ground state's band edges weren't searched for again with spin–orbit coupling, so its gap with that may be too wide."]}, "run_times": {"this_property": ["r²SCAN+rVV10 single point with electric field gradients (20 atoms, 5×5×5 k-mesh): 55 s on 4 vCPUs (Intel Xeon).", "r²SCAN+rVV10 single point (20 atoms, 5×5×5 k-mesh): 57 s on 4 vCPUs (AMD EPYC).", "Together these used 7.5 vCPU-minutes."]}}